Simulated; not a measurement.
{"formula": "SrLaAgS3", "space_group": "P2_1/m", "property": "band gap", "method": {"name": "HSE06, without phonons or spin–orbit coupling, but for the values that name the coupling", "program": "dft", "known_error": "In our tests on 80 compounds of Cu or Ag, HSE06 missed the measured gap by 0.35 eV on average, and was usually too narrow."}, "caution": "The crystal's structure or ground state is in some doubt; see the notes after the results.", "structure": {"cell": {"a": 7.306, "b": 4.17, "c": 9.42, "beta": 96.38}, "sites": [["Ag", "2e", 0.0733, 0.25, 0.0972], ["Sr", "2e", 0.3201, 0.25, 0.8259], ["La", "2e", 0.7577, 0.25, 0.6014], ["S", "2e", -0.0375, 0.25, 0.341], ["S", "2e", 0.4981, 0.25, 0.346], ["S", "2e", 0.7297, 0.25, 0.941]], "relaxed_in": "r²SCAN+rVV10", "starting_structure": "a calculated one from the Open Quantum Materials Database"}, "values": {"band_gap_eV": 2.37, "gap_type": "direct", "valence_top_at": "Γ", "conduction_bottom_at": "Γ", "least_direct_gap_eV": 2.37, "band_gap_with_spin_orbit_eV": 2.36}, "ground_state": {"method": "r²SCAN+rVV10", "program": "dft", "energy_above_hull_meV_per_atom": 36, "band_gap_eV": 1.76, "magnetic_order": "none"}, "notes_on_the_results": {"notes": ["The gap with spin–orbit coupling is HSE06's, less the 0.01 eV that the coupling takes from the gap in r²SCAN on this structure.", "The remaining notes are on the crystal's structure and ground state.", "The crystal's relaxation moved far from the starting structure."]}, "run_times": {"this_property": ["HSE06 single point with band energies (12 atoms, 36 k-points, bands at 2 k-points): 15 s on 16 vCPUs (AMD EPYC).", "r²SCAN single point, 2 runs (12 atoms): 8 s (36 k-points) and 17 s (140 k-points) on 4 vCPUs (AMD EPYC).", "r²SCAN single point with band energies (12 atoms, 36 k-points, bands at 96 k-points): 11 s on 16 vCPUs (AMD EPYC).", "r²SCAN single point with band energies (12 atoms, 36 k-points, bands at 10 k-points): 9 s on 4 vCPUs (AMD EPYC).", "r²SCAN+SOC single point with band energies (12 atoms, 36 k-points, with a search for the band edges over many further k-points): 15 s on 16 vCPUs (Intel Xeon).", "Together these used 13 vCPU-minutes.", "Of these, the runs added for a study of the band edges with spin–orbit coupling (methods run: r²SCAN, r²SCAN+SOC) used 9.2 vCPU-minutes.", "A calculation may also rest on runs that weren't added for it."]}}